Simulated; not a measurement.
{"formula": "AgAsSeS", "space_group": "Pm", "property": "electronic permittivity and Born charges", "method": {"name": "HSE06 perturbation theory, with the ions held, on the structure from r²SCAN", "program": "dft", "known_error": "In our tests of HSE06 on 19 crystals without moments, the electronic permittivity was typically 2% from the measured one, and at worst 35% too low."}, "notes": ["HSE06, or a U, can also open a gap in a crystal that is really a metal, and an insulator's response then doesn't apply to it.", "The indices and the reflectance, at normal incidence, hold well below the gap and above the vibrations, and the polarisability is by Clausius and Mossotti's relation. A single permittivity is a mean over directions, and the single index and the reflectance follow from the mean electronic permittivity. The principal indices are listed lowest first, and the birefringence is their spread.", "Tensors have x along a and y in the plane of a and b, and a Born tensor is that of the atom at its site's listed position, with a row for each direction of the field.", "The structure's stability wasn't tested in HSE06.", "The remaining notes are on the crystal's structure and ground state.", "r²SCAN puts Cu's and Ag's filled d levels too high, so such a compound's gap is typically 0.6 to 1.1 eV too narrow, and can close."], "caution": "Some of these results are doubtful; see the notes after them.", "structure": {"cell": {"a": 3.994, "b": 3.764, "c": 5.938, "beta": 94.25}, "sites": [["Ag", "1a", 0, 0, 0], ["As", "1b", 0.5032, 0.5, 0.538], ["Se", "1a", 0.0914, 0, 0.4492], ["S", "1b", 0.5257, 0.5, 0.9071]], "relaxed_in": "r²SCAN", "starting_structure": "a calculated one from the Alexandria database"}, "values": {"electronic_permittivity": 16.7, "refractive_index": 4.08, "principal_refractive_indices": [2.792, 4.544, 4.649], "birefringence": 1.857, "reflectance_below_the_gap": 0.368, "electronic_polarisability_Å3_per_formula_unit": 17.8, "electronic_permittivity_tensor": [[20.5, 0, 1.29], [0, 21.6, 0], [1.29, 0, 7.93]], "born_charges_e": [{"site": "Ag", "mean": 1.4, "tensor": [[1.46, 0, 0.23], [0, 1.45, 0], [0.08, 0, 1.29]]}, {"site": "As", "mean": 2.81, "tensor": [[1.71, 0, 0.62], [0, 4.83, 0], [0.69, 0, 1.88]]}, {"site": "Se", "mean": -2.63, "tensor": [[-2.13, 0, -0.38], [0, -4.88, 0], [-0.77, 0, -0.89]]}, {"site": "S", "mean": -1.57, "tensor": [[-1.04, 0, -0.47], [0, -1.4, 0], [0, 0, -2.28]]}]}, "ground_state": {"method": "r²SCAN", "program": "dft", "energy_above_hull_meV_per_atom": 23, "magnetic_order": "none"}, "notes_on_the_results": {"notes": ["The field's first k-mesh was too coarse, so HSE06's response is from a finer one.", "The crystal has no gap in r²SCAN, and a separate run found one of 0.19 eV in HSE06.", "Where the gap without exact exchange is narrow or closed, as it is here, HSE06's electronic permittivity can be far off."]}, "run_times": {"this_property": ["HSE06 single point (4 atoms, 90 k-points): 10 s on 16 vCPUs (AMD EPYC).", "HSE06 DFPT permittivity and Born charges with their ground state (4 atoms, 90 k-points): 62 min on 16 vCPUs (Intel Xeon).", "HSE06 DFPT permittivity and Born charges with their ground state (4 atoms, 350 k-points, 1,600-point non-uniform k-mesh for the field's response in a reduced basis, 100-point k-mesh for the exact exchange in that response): 89 min on 32 vCPUs (Intel Xeon).", "Together these used 64 vCPU-hours."]}}